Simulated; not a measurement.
{"formula": "NbCoB2", "space_group": "Pnma", "property": "Bader charges", "method": {"name": "r²SCAN, with Bader's analysis of the density", "program": "our DFT code", "known_error": "In our tests on over 100 crystals, our DFT code's and VASP's mean charges of an element differed by 0.01 e in the median, and by about 0.3 e at most, in perchlorates, where our DFT code's match a calculation with all the electrons."}, "notes": ["A Bader charge is not an oxidation state: in a salt it's usually smaller, and in an alloy it also counts how the atoms share the space.", "Our own script averages the atoms' charges, and gives any maximum of the density on a bond between two like atoms of a non-metal or metalloid to those atoms.", "Electrons between the atoms, as in an electride, count as an atom's unless the density has a maximum there.", "The remaining notes are on the crystal's structure and ground state.", "r²SCAN can give a metal moments that are too large, or that the real one lacks, and can choose the wrong order."], "structure": {"cell": {"a": 6.061, "b": 3.083, "c": 8.213}, "sites": [["Nb", "4c", 0.1328, 0.25, 0.1323], ["Co", "4c", 0.4956, 0.25, 0.8871], ["B", "4c", 0.168, 0.25, 0.8302], ["B", "4c", 0.2425, 0.25, 0.4226]], "relaxed_in": "r²SCAN", "starting_structure": "a measured one from the Crystallography Open Database"}, "values": {"mean_charges_e": {"Nb": 1.5, "Co": -0.04, "B": -0.73}, "mean_basin_volumes_Å3": {"Nb": 11.6, "Co": 10.2, "B": 8.3}}, "ground_state": {"method": "r²SCAN", "program": "our DFT code", "energy_above_hull_meV_per_atom": 0, "magnetic_order": "antiferromagnetic"}, "run_times": {"this_property": ["Our DFT code, r²SCAN single point with Bader charges (16 atoms, 528 k-points, spin-polarised): 63 s on 16 vCPUs (AMD EPYC)."]}}